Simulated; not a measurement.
{"material": "amorphous Al₆₅Si₃₅ oxynitride with 43% N", "family": "silicate glasses and oxynitrides", "design": {"base": "Si", "second": "Al", "second_percent": 65, "third": null, "third_percent": 0, "fourth": null, "fourth_percent": 0, "nitrogen": 43}, "nominal_atomic_percent": {"Al": 27.33, "N": 24.92, "O": 33.04, "Si": 14.71}, "method": "One cell of this glass, which learned potentials quenched from the melt and DFT then relaxed. One cell's values scatter about the glass's. Springs kept the hot anions from pairing. So fast a quench leaves more disorder than a real glass has, and the composition may really crystallise or unmix. VASP then calculated the cells in r²SCAN+rVV10 at one k-point, without spin. A cell counts as relaxed if no force is over 0.15 eV/Å. A learned potential proposes how the ions follow a strain or a field, and directions in which it slides are pinned. That can leave one cell's modulus a fifth too high. The moduli are Voigt's averages, an upper bound. Neighbours are counted within 1.32 times the cation's usual distance to its three nearest anions, and their means are over the cations. The mean bond length averages each kind of bond's median. The formation energy is from the elements' crystals and molecules, whose runs had their own cutoff and k-meshes, with no correction. The electrons' responses are plain r²SCAN's. The spectrum is of independent electrons on a finer mesh, with the empty bands raised by HSE06's shift. Tauc's line is fitted where α is 30,000 to 200,000 per cm, and no gap is given where it ends well below the cells' lowest transitions. The index is at 633 nm, from ε∞ in a finite field, with that spectrum's dispersion.", "check_against_measurements": {"summary": "Against measurements on dense films and bulk glasses of oxides and oxynitrides, this method's mean error, and its root-mean-square error in a change, were: density 1% low and 5% (45 cases); Young's modulus 18% low and 21% (29 cases); index 1% high and 3% (34 cases); dielectric constant κ 3% low and 37% (76 cases); Tauc gap 13% low and 23% (31 cases, and 1 with no value). Over amorphous materials of all sorts, they were 1% high and 2% for 50 bond lengths, and 1% high and 13% for 53 coordination numbers. No formation energy or thermal conductivity was compared.", "properties": {"density": {"bar": "met", "least_change_taken_as_resolved": "12%"}, "Young's modulus": {"bar": "missed, with an error in a change of 21% (23% among films), against a bar of 11% and 64% for predicting no change", "least_change_taken_as_resolved": "26%"}, "refractive index": {"bar": "missed, with an error in a change of 4.1% among films, against a bar of 3.5% and 19% for predicting no change", "least_change_taken_as_resolved": "7%"}, "dielectric constant κ": {"bar": "missed, with an error in a change of 37% (45% among films), against a bar of 15% and 90% for predicting no change", "least_change_taken_as_resolved": "57%"}, "Tauc gap": {"bar": "missed, with an error in a change of 23%, against a bar of 9% and 39% for predicting no change", "least_change_taken_as_resolved": "26%"}, "mean bond length": {"bar": "missed, with an error in a change of 2.7% among films, against a bar of 2% and 22% for predicting no change", "least_change_taken_as_resolved": "4%"}, "mean coordination number": {"bar": "missed, with an error in a change of 13% (15% among films), against a bar of 10% and 69% for predicting no change", "least_change_taken_as_resolved": "17%"}}}, "atoms_in_the_cell": {"Al": 27, "N": 25, "O": 33, "Si": 15}, "density_g_per_cm3": 3.041, "youngs_modulus_gpa": 171.634, "mean_coordination": 4.238, "mean_bond_length_angstrom": 1.805, "formation_energy_ev_per_atom": -2.237, "static_dielectric_constant": 9.707, "refractive_index": 1.833, "tauc_gap_ev": 4.958, "bulk_modulus_gpa": 110.776, "shear_modulus_gpa": 69.109, "electronic_dielectric_constant": 3.284, "hse06_gap_between_levels_at_gamma_ev": 4.469, "failures": [], "structure_from_the_learned_potential": {"cubic_cell_side_angstrom": 10.355, "positions_angstrom": {"Al": [[9.989, 2.434, 9.927], [0.728, 5.861, 3.429], [4.692, 5.598, 4.075], [7.984, 7.656, 1.166], [7.608, 10.094, 3.692], [8.141, 6.848, 6.695], [9.912, 9.799, 9.601], [8.949, 9.546, 6.762], [5.909, 9.054, 6.644], [3.006, 8.252, 9.927], [7.061, 1.061, 8.203], [6.841, 2.324, 2.876], [5.708, 4.057, 6.833], [6.285, 5.072, 1.926], [6.93, 3.521, 10.033], [0.772, 4.443, 8.353], [3.209, 5.675, 1.418], [3.612, 7.246, 7.273], [4.323, 2.936, 1.916], [1.68, 10.01, 7.065], [1.733, 8.947, 3.54], [7.556, 4.867, 4.867], [7.544, 8.708, 9.2], [8.765, 1.562, 5.344], [6.837, 0.091, 0.593], [0.806, 7.551, 7.485], [5.168, 8.106, 1.618]], "N": [[0.667, 4.944, 5.035], [0.109, 9.405, 7.841], [5.755, 6.754, 2.944], [5.478, 0.02, 7.921], [7.548, 8.435, 7.398], [7.591, 5.242, 7.141], [0.406, 7.64, 3.587], [8.071, 6.743, 4.727], [3.267, 10.071, 10.074], [2.021, 1.365, 6.703], [8.695, 3.438, 0.469], [9.147, 8.071, 10.172], [2.132, 4.031, 7.218], [8.626, 3.476, 5.593], [6.968, 2.953, 8.189], [2.893, 2.137, 1.102], [4.493, 2.729, 6.207], [6.507, 8.525, 0.396], [6.225, 9.025, 4.643], [3.436, 4.654, 10.267], [0.06, 1.991, 4.581], [8.147, 0.205, 9.549], [0.293, 6.17, 8.584], [3.58, 2.194, 8.81], [8.98, 9.556, 4.892]], "O": [[8.31, 0.873, 6.898], [0.565, 0.819, 0.016], [1.972, 5.379, 2.444], [3.367, 8.376, 3.965], [4.979, 9.652, 2.419], [4.482, 4.717, 2.417], [3.307, 5.199, 4.916], [7.861, 8.436, 2.749], [1.474, 9.989, 5.041], [7.362, 1.415, 4.346], [5.632, 1.138, 10.228], [3.705, 7.344, 1.065], [7.395, 0.732, 2.113], [4.938, 7.655, 6.361], [5.842, 4.891, 5.208], [2.692, 2.081, 4.201], [9.764, 4.446, 3.002], [6.059, 3.167, 1.266], [9.851, 7.431, 6.242], [7.911, 5.87, 1.513], [4.34, 0.295, 4.954], [9.676, 3.313, 8.204], [2.107, 6.609, 6.573], [1.166, 3.383, 9.782], [7.204, 4.086, 3.217], [6.028, 5.22, 10.2], [1.828, 10.059, 2.155], [4.033, 7.02, 9.023], [4.713, 5.06, 7.815], [2.533, 8.61, 7.773], [5.063, 2.27, 3.392], [10.283, 5.768, 0.874], [1.348, 7.916, 10.32]], "Si": [[2.087, 5.089, 5.91], [2.796, 3.092, 10.041], [2.215, 0.548, 0.845], [6.887, 7.624, 3.878], [4.608, 5.463, 9.343], [0.094, 6.916, 10.067], [4.632, 9.382, 3.991], [9.517, 7.948, 4.651], [1.529, 1.308, 5.054], [4.444, 0.67, 9.166], [10.085, 3.65, 4.608], [3.082, 2.597, 7.214], [4.226, 1.902, 4.782], [8.31, 3.765, 7.355], [9.159, 4.737, 1.445]]}}, "structure_relaxed_by_dft": {"cubic_cell_side_angstrom": 10.345, "positions_angstrom": {"Al": [[9.98, 2.432, 9.918], [0.72, 5.844, 3.422], [4.688, 5.592, 4.074], [7.978, 7.648, 1.17], [7.597, 10.094, 3.684], [8.157, 6.837, 6.692], [9.903, 9.787, 9.593], [8.951, 9.536, 6.76], [5.909, 9.039, 6.639], [3.005, 8.251, 9.917], [7.05, 1.056, 8.195], [6.838, 2.328, 2.881], [5.701, 4.061, 6.827], [6.277, 5.055, 1.93], [6.914, 3.501, 10.02], [0.766, 4.435, 8.348], [3.201, 5.67, 1.421], [3.613, 7.239, 7.266], [4.317, 2.932, 1.927], [1.682, 10.003, 7.052], [1.732, 8.932, 3.54], [7.557, 4.861, 4.876], [7.541, 8.695, 9.193], [8.767, 1.531, 5.33], [6.835, 0.092, 0.589], [0.81, 7.552, 7.482], [5.161, 8.11, 1.613]], "N": [[0.651, 4.938, 5.04], [0.117, 9.397, 7.841], [5.747, 6.75, 2.944], [5.47, 0.016, 7.909], [7.55, 8.421, 7.389], [7.589, 5.23, 7.123], [0.406, 7.63, 3.568], [8.072, 6.743, 4.724], [3.268, 10.067, 10.068], [2.018, 1.371, 6.687], [8.678, 3.424, 0.463], [9.143, 8.069, 10.169], [2.132, 4.038, 7.216], [8.62, 3.456, 5.592], [6.953, 2.949, 8.177], [2.885, 2.144, 1.112], [4.489, 2.737, 6.202], [6.502, 8.52, 0.396], [6.223, 9.02, 4.638], [3.424, 4.659, 10.254], [0.062, 1.977, 4.554], [8.136, 0.194, 9.534], [0.264, 6.162, 8.566], [3.577, 2.197, 8.802], [8.974, 9.568, 4.884]], "O": [[8.301, 0.866, 6.892], [0.561, 0.817, 0.02], [1.958, 5.354, 2.435], [3.364, 8.361, 3.968], [4.964, 9.651, 2.421], [4.475, 4.714, 2.42], [3.288, 5.212, 4.899], [7.861, 8.432, 2.752], [1.476, 9.967, 5.044], [7.348, 1.417, 4.351], [5.639, 1.148, 10.209], [3.705, 7.333, 1.068], [7.388, 0.738, 2.11], [4.94, 7.642, 6.346], [5.841, 4.893, 5.202], [2.692, 2.074, 4.188], [9.752, 4.442, 2.999], [6.055, 3.174, 1.277], [9.851, 7.453, 6.228], [7.893, 5.86, 1.508], [4.336, 0.295, 4.958], [9.669, 3.293, 8.195], [2.101, 6.612, 6.574], [1.163, 3.376, 9.773], [7.207, 4.087, 3.223], [6.017, 5.207, 10.184], [1.83, 10.044, 2.158], [4.029, 7.023, 9.016], [4.703, 5.072, 7.797], [2.541, 8.613, 7.765], [5.065, 2.268, 3.395], [10.261, 5.76, 0.876], [1.355, 7.887, 10.298]], "Si": [[2.077, 5.091, 5.905], [2.791, 3.093, 10.037], [2.221, 0.551, 0.851], [6.88, 7.615, 3.879], [4.599, 5.462, 9.33], [0.083, 6.906, 10.055], [4.628, 9.373, 3.995], [9.513, 7.957, 4.636], [1.526, 1.303, 5.04], [4.44, 0.676, 9.155], [10.07, 3.636, 4.601], [3.078, 2.602, 7.206], [4.225, 1.904, 4.782], [8.302, 3.746, 7.344], [9.139, 4.721, 1.443]]}}, "run_times": ["melt and quench on the learned potential PET-MAD-S 1.6 (with VASP's single points, to correct its pressure), 6 runs (100 to 102 atoms): 5,407 to 6,507 s each on 4 vCPUs (AMD EPYC).", "r²SCAN+rVV10 relaxation in VASP, 6 runs (100 to 102 atoms): 181 to 399 s each on 16 vCPUs (AMD EPYC, Intel Xeon).", "r²SCAN response to a field in VASP, 4 runs (100 to 102 atoms): 457 to 1,003 s each on 16 vCPUs (AMD EPYC).", "r²SCAN+rVV10 force constants in VASP, 4 runs (100 to 102 atoms): 501 to 698 s each on 16 vCPUs (AMD EPYC).", "r²SCAN+rVV10 elastic constants in VASP, 6 runs (100 to 102 atoms): 478 to 1,002 s each on 16 vCPUs (AMD EPYC, Intel Xeon).", "HSE06 levels in VASP, 4 runs (100 to 102 atoms): 101 to 230 s each on 16 vCPUs (AMD EPYC, Intel Xeon).", "r²SCAN optical spectrum in VASP, 4 runs (100 to 102 atoms): 295 to 369 s each on 16 vCPUs (AMD EPYC, Intel Xeon)."]}